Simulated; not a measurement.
{"formula": "InNF", "space_group": "C2/m", "property": "band gap under pressure", "method": {"name": "r²SCAN+rVV10, from cells of slightly less and more volume with the shape and atoms relaxed, at 0 K", "program": "dft", "known_error": "In our tests of r²SCAN on nine mostly stiff crystals without moments, the gap's dE/d ln V was on average 1.0 eV from the measured one and its dE/dP 7 meV per GPa, though a soft crystal's error per GPa can be many times that."}, "notes": ["Its molecules, chains or layers are only weakly bound to one another, so the modulus, and any slope per GPa, is rough.", "The remaining notes are on the crystal's structure and ground state.", "The gap in r²SCAN+rVV10 is typically 20 to 30% too narrow, by our tests."], "caution": "Some of these results are doubtful; see the notes after them.", "structure": {"cell": {"a": 5.282, "b": 4.841, "c": 9.997, "beta": 102.45}, "sites": [["In", "4i", 0.1299, 0, 0.3362], ["N", "4g", 0, 0.3869, 0], ["F", "4i", 0.2563, 0, 0.5692]], "relaxed_in": "r²SCAN+rVV10", "starting_structure": "a calculated one from the Alexandria database"}, "values": {"gap_slope_with_pressure_meV_per_GPa": -214, "gap_slope_with_log_volume_eV": 1.63, "least_direct_gap_slope_with_log_volume_eV": 4.96, "hydrostatic_bulk_modulus_GPa": 7.6}, "ground_state": {"method": "r²SCAN+rVV10", "program": "dft", "energy_above_hull_meV_per_atom": 143, "band_gap_eV": 1.86, "magnetic_order": "none"}, "notes_on_the_results": {"notes": ["With 2% less and more volume (steps of 0.02 in ln V), and the shape and atoms relaxed, the pressure changes by +0.16 and −0.14 GPa, which is a bulk modulus of 7.6 GPa. Each 1% of volume changes a by 0.44%, b by −0.02% and c by 0.55%, and the angles too.", "The r²SCAN+rVV10 gap changes by −32 meV when squeezed and by +33 meV when stretched, so dE/d ln V is 1.63 eV and dE/dP is −213.5 meV per GPa.", "The least direct gap changes by −101 meV when squeezed and by +98 meV when stretched, so its dE/d ln V is 4.96 eV and its dE/dP is −651.7 meV per GPa.", "In this method a strain lowers the structure's energy, so it is mechanically unstable, and these results are for it with its symmetry kept."]}, "run_times": {"this_property": ["r²SCAN+rVV10 relaxation in a fixed cell, 9 runs (6 atoms, 288 k-points): from 5 s (1 step) to 15 s (4 steps) on 16 vCPUs (AMD EPYC), summing to 91 s.", "r²SCAN+rVV10 single point with band energies, 3 runs (6 atoms, 98 k-points, bands at 79 k-points): 7 to 8 s each on 4 vCPUs (AMD EPYC), summing to 23 s.", "Together these used 26 vCPU-minutes."]}}